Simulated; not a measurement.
{"series": "S adatoms on free-standing monolayers", "what_changes": "the monolayer", "about": "These values are gathered from the members' own records, and the series may have further members that aren't given here. A pair of members is compared in the methods that have both. The methods disagree on it if two put it in opposite orders, each by more than any stated margin, and it's otherwise too close to tell if one is within that margin. Signs are counted likewise. A percentage is null where the mean size is within the margin. Agreement between methods doesn't show that they're right.", "quantities": [{"quantity": "barrier for hopping, in the easiest direction, in eV", "methods_and_checks": ["Plane-wave PAW in the DFT code. Sites and paths were searched on a learned potential that was corrected to each member's first method, and were converged in every semilocal one, while any hybrid's values are single points. A barrier for hopping is the highest saddle on the lowest route that was found from the adatom's lowest site to a copy of it, less that site's energy. On flat faces, mostly of metals, r²SCAN+rVV10's barriers have a median error of 26% against 87 measurements, which misses our mark of 20%. Only 9 of them weren't on metals."], "members": [{"member": "graphene", "r²SCAN+rVV10": 0.314, "rev-vdW-DF2": 0.27, "PBEsol": 0.396}, {"member": "monolayer 1T-HfSe₂", "r²SCAN+rVV10": 0.53, "rev-vdW-DF2": 0.492, "PBEsol": 0.487, "HSE06": 0.586}, {"member": "monolayer 1T-HfS₂", "r²SCAN+rVV10": 0.605, "rev-vdW-DF2": 0.549, "PBEsol": 0.53, "HSE06": 0.675}, {"member": "monolayer 1T-PtSe₂", "PBEsol": 0.689}, {"member": "monolayer 1T-PtS₂", "note": "Its own record lists a doubt.", "r²SCAN+rVV10": 1.437, "rev-vdW-DF2": 1.287, "PBEsol": 1.228, "HSE06": 1.413}, {"member": "monolayer 1T-SnS₂", "r²SCAN+rVV10": 0.759, "rev-vdW-DF2": 0.629, "PBEsol": 0.685, "HSE06": 0.856}, {"member": "monolayer 1T-ZrS₂", "r²SCAN+rVV10": 0.611, "rev-vdW-DF2": 0.552, "PBEsol": 0.498, "HSE06": 0.682}, {"member": "monolayer MoTe₂", "note": "Its own record lists a doubt.", "rev-vdW-DF2": 1.07, "PBEsol": 1.046}, {"member": "monolayer WSe₂", "note": "Its own record lists a doubt.", "r²SCAN+rVV10": 1.199, "rev-vdW-DF2": 1.153, "HSE06": 1.201}, {"member": "monolayer WS₂", "note": "Its own record lists a doubt.", "r²SCAN+rVV10": 1.526, "HSE06": 1.457}, {"member": "monolayer h-BN", "note": "Its own record lists a doubt.", "r²SCAN+rVV10": 0.54, "rev-vdW-DF2": 0.693, "HSE06": 0.558}], "agreement": {"margin": 0.02, "all methods": {"on_each_member's_sign": {"agree": 10, "disagree": 0}, "on_each_pair's_order": {"agree": 35, "disagree": 4, "too_close_to_tell": 2}}, "rev-vdW-DF2 against r²SCAN+rVV10": {"on_each_member's_sign": {"agree": 8, "disagree": 0}, "on_each_pair's_order": {"agree": 23, "disagree": 3, "too_close_to_tell": 2}, "mean_difference": -0.0463, "mean_absolute_difference_as_percent_of_the_mean_size": 11.3, "mean_absolute_difference_in_changes_between_members_as_percent_of_their_mean_size": 22.2}, "PBEsol against r²SCAN+rVV10": {"on_each_member's_sign": {"agree": 6, "disagree": 0}, "on_each_pair's_order": {"agree": 13, "disagree": 0, "too_close_to_tell": 2}, "mean_difference": -0.072, "mean_absolute_difference_as_percent_of_the_mean_size": 14.0, "mean_absolute_difference_in_changes_between_members_as_percent_of_their_mean_size": 26.4}, "HSE06 against r²SCAN+rVV10": {"on_each_member's_sign": {"agree": 8, "disagree": 0}, "on_each_pair's_order": {"agree": 26, "disagree": 0, "too_close_to_tell": 2}, "mean_difference": 0.0276, "mean_absolute_difference_as_percent_of_the_mean_size": 5.6, "mean_absolute_difference_in_changes_between_members_as_percent_of_their_mean_size": 14.0}}}, {"quantity": "adsorption energy, in eV", "methods_and_checks": ["Plane-wave PAW in the DFT code. Sites and paths were searched on a learned potential that was corrected to each member's first method, and were converged in every semilocal one, while any hybrid's values are single points. An adsorption energy is from the clean slab and the free atom, and is negative where the atom binds. Against 26 measured adsorption energies of metal atoms, nearly all on metals, r²SCAN+rVV10's median error is 26% (0.53 eV; always guessing the measured median gives 15%), and it binds too strongly in 21. That misses our mark of 10%."], "members": [{"member": "graphene", "r²SCAN+rVV10": -0.535, "rev-vdW-DF2": -0.77, "PBEsol": -1.023}, {"member": "monolayer 1T-HfSe₂", "r²SCAN+rVV10": -2.193, "rev-vdW-DF2": -2.438, "PBEsol": -2.792, "HSE06+D3(BJ)": -2.376}, {"member": "monolayer 1T-HfS₂", "r²SCAN+rVV10": -2.026, "rev-vdW-DF2": -2.25, "PBEsol": -2.614, "HSE06+D3(BJ)": -2.2}, {"member": "monolayer 1T-PtSe₂", "r²SCAN+rVV10": -2.076, "rev-vdW-DF2": -2.188, "PBEsol": -2.404, "HSE06+D3(BJ)": -2.102}, {"member": "monolayer 1T-PtS₂", "note": "Its own record lists a doubt.", "r²SCAN+rVV10": -2.371, "rev-vdW-DF2": -2.457, "PBEsol": -2.678, "HSE06+D3(BJ)": -2.351}, {"member": "monolayer 1T-SnS₂", "r²SCAN+rVV10": -1.98, "rev-vdW-DF2": -2.266, "PBEsol": -2.506, "HSE06+D3(BJ)": -2.114}, {"member": "monolayer 1T-ZrS₂", "r²SCAN+rVV10": -2.289, "rev-vdW-DF2": -2.481, "PBEsol": -2.847, "HSE06+D3(BJ)": -2.482}, {"member": "monolayer MoSe₂", "r²SCAN+rVV10": -1.754, "rev-vdW-DF2": -1.86, "PBEsol": -2.066, "HSE06+D3(BJ)": -1.858}, {"member": "monolayer MoS₂", "r²SCAN+rVV10": -2.025, "rev-vdW-DF2": -2.114, "PBEsol": -2.331, "HSE06+D3(BJ)": -2.076}, {"member": "monolayer MoTe₂", "note": "Its own record lists a doubt.", "r²SCAN+rVV10": -2.105, "rev-vdW-DF2": -2.173, "PBEsol": -2.384, "HSE06+D3(BJ)": -2.219}, {"member": "monolayer WSe₂", "note": "Its own record lists a doubt.", "r²SCAN+rVV10": -1.625, "rev-vdW-DF2": -1.735, "PBEsol": -1.939, "HSE06+D3(BJ)": -1.739}, {"member": "monolayer WS₂", "note": "Its own record lists a doubt.", "r²SCAN+rVV10": -1.864, "rev-vdW-DF2": -1.957, "PBEsol": -2.175, "HSE06+D3(BJ)": -1.929}, {"member": "monolayer h-BN", "note": "Its own record lists a doubt.", "r²SCAN+rVV10": -0.761, "rev-vdW-DF2": -0.951, "PBEsol": -1.168, "HSE06+D3(BJ)": -0.789}], "agreement": {"margin": 0.02, "all methods": {"on_each_member's_sign": {"agree": 13, "disagree": 0}, "on_each_pair's_order": {"agree": 68, "disagree": 7, "too_close_to_tell": 3}}, "rev-vdW-DF2 against r²SCAN+rVV10": {"on_each_member's_sign": {"agree": 13, "disagree": 0}, "on_each_pair's_order": {"agree": 68, "disagree": 6, "too_close_to_tell": 4}, "mean_difference": -0.157, "mean_absolute_difference_as_percent_of_the_mean_size": 8.6, "mean_absolute_difference_in_changes_between_members_as_percent_of_their_mean_size": 14.8}, "PBEsol against r²SCAN+rVV10": {"on_each_member's_sign": {"agree": 13, "disagree": 0}, "on_each_pair's_order": {"agree": 69, "disagree": 7, "too_close_to_tell": 2}, "mean_difference": -0.409, "mean_absolute_difference_as_percent_of_the_mean_size": 22.6, "mean_absolute_difference_in_changes_between_members_as_percent_of_their_mean_size": 24.2}, "HSE06+D3(BJ) against r²SCAN+rVV10": {"on_each_member's_sign": {"agree": 12, "disagree": 0}, "on_each_pair's_order": {"agree": 59, "disagree": 4, "too_close_to_tell": 3}, "mean_difference": -0.0972, "mean_absolute_difference_as_percent_of_the_mean_size": 5.2, "mean_absolute_difference_in_changes_between_members_as_percent_of_their_mean_size": 18.9}}}]}